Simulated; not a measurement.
{"material": "amorphous Sb₄₃Ge₂₂Te₃₅", "nominal_atomic_percent": {"Ge": 22.0, "Sb": 43.0, "Te": 35.0}, "how_its_cells_were_made": "A learned potential (a NEP) cooled 6 melts of about 100 atoms (starting temperature 1200 K) at 0.7 to 2.1 K/ps, under 0.3 GPa, and another, PET-MAD, annealed them. VASP, in r²SCAN+rVV10 without spin, then relaxed each glass's atoms and volume at 0 K. The melts were cooled under a load, which was chosen to bring six trial glasses near their measured densities. So fast a quench leaves more disorder than a real glass has, and the composition may really crystallise or unmix.", "cells": 6, "density": {"method": "The volume that VASP's r²SCAN+rVV10 gave after the learned potential's quench.", "known_error": "It was about 4% under the measured density in 32 chalcogenide glasses and films.", "g_per_cm3": 5.83}, "thermal_conductivity": {"method": "Calculated by the harmonic theory of Allen and Feldman, in r²SCAN+rVV10 without spin, by our plane-wave PAW DFT code. That relaxed each cell's atoms again at its volume, to 0.003 eV/Å, and found its force constants by perturbation theory, at 300 eV and Γ. They were interpolated to 4×4×4 wavevectors. The long-ranged forces of the Born charges are left out in every cell, where the filled and empty levels at that k-point, which may be a defect's, lie within 0.5 eV, and the levels there are smeared by 0.05 eV. A mode's diffusivity sums its couplings to the others by the heat flux, and we gave that sum's delta function a Gaussian's standard deviation of 0.29 to 0.31 meV, which is four spacings of the lower half of the modes. The modes have Bose–Einstein statistics, and the structure is frozen at every temperature. Anharmonicity, the long free paths of sound waves, any electrons' heat and a film's interfaces are left out.", "known_error": "It usually reads low, and it failed its check on changes. For about 35 chalcogenide glasses and films at room temperature, it gave a median of about 0.75 of the measured value, and 0.6 to 1.15 for eight in ten. Most bulk selenides read about 0.7, as did Ge₂Sb₂Te₅, the best-measured film, while one laboratory's films and two Te-rich glasses mostly read high. It followed the changes among bulk Ge–Ga–Se glasses, but among like tellurides it did worse than assuming none. Other temperatures are unchecked, and many such glasses soften or crystallise below 600 K.", "numerical_tests": "In tests on about ten chalcogenide cells, another k-point moved the value at 300 K by up to 4%, and the recommended 500 eV by about 1% at most. Leaving out the Born charges' forces lowered it by 2 to 6%. VASP's force constants, with our own sum, gave 7% more in one cell. Twice the atoms moved GeSe₂'s by −1 ± 3%.", "cautions": ["Some of these results are doubtful; see the notes after them."], "at_300_k_w_per_m_k": 0.161, "its_standard_error_over_the_cells": 0.004, "by_cell_at_300_k_w_per_m_k": {"1": 0.153, "2": 0.162, "3": 0.159, "4": 0.159, "5": 0.179, "6": 0.157}, "thermal_diffusivity_at_300_k_mm2_per_s": 0.129, "by_temperature_w_per_m_k": {"100 K": 0.151, "150 K": 0.157, "200 K": 0.16, "250 K": 0.161, "300 K": 0.161, "400 K": 0.162, "500 K": 0.162, "600 K": 0.162}, "notes_on_the_results": {"cautions": ["In cells 4, 5 and 6, some interpolated modes away from Γ are imaginary, and are left out."]}}, "minimum_thermal_conductivity": {"method": "Cahill and Pohl's formula, for comparison, with the speeds of sound from Voigt's averages of VASP's r²SCAN+rVV10 elastic constants. For those a learned potential proposed how the ions follow a strain.", "known_error": "It reads high. For about 35 chalcogenides, the value at 300 K was a median 1.3 times the measured one, and 1.1 to 2.1 for eight in ten. Such cells' Young's moduli average about 14% under the measured ones, so the speeds are probably a little low.", "longitudinal_and_transverse_speeds_km_per_s": [2.51, 1.38], "at_300_k_w_per_m_k": 0.29, "at_high_temperature_w_per_m_k": 0.29}, "thermodynamics": {"method": "Our harmonic sums over the same r²SCAN+rVV10 modes of our DFT code, at constant volume.", "known_error": "They weren't checked against measurements. They leave out anharmonicity, expansion, the glass transition and the configurational entropy.", "heat_capacity_j_per_g_k": {"100 K": 0.177, "150 K": 0.198, "200 K": 0.207, "250 K": 0.212, "300 K": 0.215, "400 K": 0.217, "500 K": 0.218, "600 K": 0.219}, "vibrational_entropy_at_300_k_j_per_k_and_mole_of_atoms": 47.0, "zero_point_energy_mev_per_atom": 19.7}, "vibrations": {"method": "Our sums over the same harmonic r²SCAN+rVV10 modes and Allen–Feldman diffusivities of our DFT code, with the cells pooled. A participation ratio is 1 where all atoms share a mode's energy equally.", "known_error": "They weren't checked against measurements. In four cells of various glasses, VASP's wavenumbers agreed within about 5 cm⁻¹ (root mean square). So small a cell describes the lowest band poorly, and overstates a localised mode's participation ratio.", "columns": ["per cent of the modes", "their mean diffusivity in mm²/s", "per cent of the conductivity at 300 K", "their mean participation ratio at Γ"], "by_wavenumber_per_cm": {"0 to 20": [2.5, 0.574, 11.2, 0.34], "20 to 40": [10.7, 0.298, 25.2, 0.46], "40 to 60": [15.9, 0.213, 26.9, 0.5], "60 to 80": [15.1, 0.161, 19.3, 0.47], "80 to 100": [8.8, 0.096, 6.6, 0.32], "100 to 120": [6.3, 0.056, 2.8, 0.21], "120 to 140": [8.5, 0.045, 2.9, 0.21], "140 to 160": [11.4, 0.039, 3.4, 0.22], "160 to 180": [7.6, 0.018, 1.1, 0.13], "180 to 200": [4.3, 0.008, 0.3, 0.06], "200 to 220": [4.8, 0.007, 0.3, 0.06], "220 to 240": [2.0, 0.004, 0.1, 0.04], "240 to 260": [1.2, 0.003, 0.0, 0.05], "260 to 280": [0.7, 0.004, 0.0, 0.05], "280 to 300": [0.1, 0.0, 0.0, 0.03]}}, "notes_on_the_results": {"remarks": ["2 of the 6 melts showed Bragg peaks at first, and ended amorphous only when cooled again, faster."]}, "run_times": ["r²SCAN+rVV10 relaxation, perturbation theory and Allen–Feldman sums in our DFT code, 6 runs (98 to 102 atoms): 1,017 to 3,468 s each on 16 vCPUs (AMD EPYC)."]}